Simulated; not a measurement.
{"material": "amorphous Sn₇₆Mg₁₈Ga₆ oxide", "nominal_atomic_percent": {"Ga": 2.15, "Mg": 6.45, "O": 64.16, "Sn": 27.24}, "how_its_cells_were_made": "The learned potential PET-MAD-S 1.6 cooled 6 melts of about 99 atoms (starting temperature 3200 to 3500 K) at 72 to 210 K/ps, with its pressure corrected to DFT's, to 45% of their starting temperature, and then to 300 K in a few ps. VASP, in r²SCAN+rVV10 without spin, then relaxed each glass's atoms and volume at 0 K. Springs kept the hot anions from pairing. So fast a quench leaves more disorder than a real glass has, and the composition may really crystallise or unmix.", "cell": "Number 1 of 6. One cell's values scatter about the glass's.", "atoms_in_the_cell": {"Ga": 2, "Mg": 6, "O": 63, "Sn": 27}, "structure": {"method": "A learned potential's quench, last relaxed in r²SCAN+rVV10 by our DFT code.", "cubic_cell_side_angstrom": 10.791, "positions_angstrom": {"Ga": [[8.19, 4.89, 7.45], [7.14, 2.19, 8.9]], "Mg": [[7.03, 9.4, 7.38], [10.44, 0.73, 5.87], [5.44, 3.12, 4.26], [10.52, 3.41, 9.09], [3.35, 5.33, 4.78], [5.03, 0.17, 9.01]], "O": [[7.28, 2.1, 0.06], [9.2, 6.94, 0.85], [6.87, 10.1, 5.56], [9.44, 4.79, 2.55], [7.05, 10.25, 1.99], [6.74, 7.64, 10.65], [2.93, 0.69, 5.05], [2.71, 0.83, 1.92], [7.05, 6.96, 2.78], [7.94, 5.59, 9.08], [1.95, 8.68, 4.88], [9.0, 2.12, 9.04], [3.17, 7.23, 8.45], [5.14, 5.35, 8.34], [9.58, 0.76, 0.84], [3.28, 3.23, 4.13], [0.43, 2.26, 4.85], [5.87, 7.88, 7.89], [10.14, 10.43, 8.47], [4.38, 9.13, 9.86], [3.17, 2.99, 7.45], [4.57, 9.68, 3.96], [5.26, 2.26, 8.94], [1.57, 9.35, 7.75], [0.81, 7.29, 2.61], [1.51, 6.56, 0.17], [7.49, 6.02, 6.04], [4.39, 6.36, 0.57], [10.59, 7.45, 9.18], [5.3, 2.03, 5.94], [0.92, 1.95, 9.94], [4.97, 4.64, 5.72], [8.52, 8.25, 7.82], [5.04, 0.51, 0.39], [8.93, 8.99, 3.23], [10.22, 9.53, 5.71], [7.17, 3.38, 7.43], [3.14, 0.75, 9.34], [0.86, 6.93, 6.9], [1.76, 4.95, 2.25], [1.38, 10.15, 10.73], [0.62, 2.49, 2.2], [6.85, 4.85, 0.59], [6.66, 4.55, 3.62], [6.14, 1.21, 3.66], [9.28, 4.21, 5.0], [1.76, 4.58, 5.66], [8.19, 2.5, 2.39], [1.02, 1.41, 7.14], [8.72, 9.2, 10.62], [7.08, 0.18, 8.71], [0.71, 10.25, 3.04], [3.08, 8.83, 1.86], [4.41, 10.01, 7.06], [10.08, 4.34, 0.02], [1.5, 4.41, 8.94], [9.07, 1.08, 4.49], [4.08, 6.02, 3.09], [10.0, 4.62, 7.54], [4.98, 3.19, 2.19], [9.87, 6.77, 4.74], [3.99, 7.09, 5.72], [3.22, 3.49, 0.34]], "Sn": [[1.25, 0.27, 8.79], [0.0, 5.78, 1.37], [7.74, 10.6, 3.85], [2.76, 6.8, 1.78], [5.59, 6.36, 6.64], [8.81, 0.25, 9.89], [5.13, 3.46, 7.35], [1.46, 6.36, 8.94], [2.73, 2.82, 9.42], [8.39, 3.71, 0.81], [8.57, 7.32, 9.68], [2.17, 2.48, 5.73], [3.4, 10.2, 0.39], [5.01, 7.21, 9.62], [2.69, 10.07, 3.55], [8.18, 5.73, 4.05], [5.66, 5.38, 2.03], [10.78, 8.53, 4.01], [0.64, 0.66, 1.33], [0.01, 5.33, 5.89], [3.05, 8.52, 6.72], [9.8, 2.79, 3.58], [4.99, 0.2, 5.36], [7.83, 8.4, 1.52], [6.14, 1.52, 1.65], [2.72, 3.11, 2.19], [10.44, 8.59, 7.46]]}}, "density": {"method": "The volume that VASP's r²SCAN+rVV10 gave after the learned potential's quench.", "known_error": "It was 4% from the measured density (root mean square) in 45 oxide glasses and dense films.", "g_per_cm3": 5.94}, "thermal_conductivity": {"method": "Calculated by the harmonic theory of Allen and Feldman, in r²SCAN+rVV10 without spin, by our plane-wave PAW DFT code. That relaxed the cell's atoms again at its volume, to 0.003 eV/Å, and found its force constants by perturbation theory, at 500 eV and Γ. They were interpolated to 4×4×4 wavevectors, with the long-ranged forces of the Born charges. A mode's diffusivity sums its couplings to the others by the heat flux, and we gave that sum's delta function a Gaussian's standard deviation of 1.2 meV, which is four spacings of the lower half of the modes. The modes have Bose–Einstein statistics, and the structure is frozen at every temperature. Anharmonicity, the long free paths of sound waves, any electrons' heat and a film's interfaces are left out.", "known_error": "It usually reads low, and it failed its check on films. For about 55 bulk oxide glasses at room temperature, it gave a median 0.8 of the measured value, and 0.65 to 1.1 for eight in ten. About a quarter of those were measured as diffusivities, which we multiplied by our own heat capacities. For 19 oxide and nitride films the median was 0.8 too, but that range was 0.5 to 1.6, and it predicted the changes between one laboratory's films no better than assuming none. In–Zn and In–Ga–Zn oxides read 0.45 to 0.75, and no oxide of Hf or Zr could be checked. Other temperatures are nearly unchecked, and the cold values can be much lower still, as Si₃N₄'s was at 100 K.", "at_300_k_w_per_m_k": 0.793, "along_x_y_and_z_at_300_k_w_per_m_k": [0.855, 0.725, 0.799], "by_temperature_w_per_m_k": {"100 K": 0.421, "150 K": 0.568, "200 K": 0.671, "250 K": 0.743, "300 K": 0.793, "400 K": 0.854, "500 K": 0.888, "600 K": 0.908}}, "dielectric_response": {"method": "Perturbation theory in r²SCAN+rVV10 by our DFT code, on a shifted 2×2×2 mesh, with the ions' part from the harmonic modes at Γ. One soft mode can dominate that part in a cell.", "known_error": "These weren't themselves checked against measurements. In 356 oxide cells both constants were a median 2% above those of a method in VASP, whose static constant erred by about 25% against measured oxides. That one was 1.6 to 1.8 times too high for five of nine films with much La or Zr, and only 0.4 to 0.6 of the four highest measured constants, those of Nb₂O₅, SrTa₂O₆, LaLuO₃ and a bismuth borate.", "electronic_dielectric_constant": 3.99, "static_dielectric_constant": 13.1, "mean_born_charges_e": {"Ga": 2.91, "Mg": 2.19, "O": -2.03, "Sn": 4.03}}, "notes_on_the_results": {"remarks": ["1 of the 6 melts showed Bragg peaks at first, and ended amorphous only when cooled again, faster."]}, "run_times": ["r²SCAN+rVV10 relaxation, perturbation theory with a field and Allen–Feldman sums in our DFT code (98 atoms): 507 s on 16 vCPUs (AMD EPYC)."]}